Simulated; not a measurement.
{"material": "amorphous Ta₀.₉La₀.₁O₂.₄ on GaSb", "family": "amorphous insulators on silicon, germanium and other cubic channels", "design": {"channel": "GaSb", "host": "Ta", "guest": "La", "share": 0.1, "nitrogen": 0}, "what": "one cell of amorphous Ta₀.₉La₀.₁O₂.₄", "formula": "La3Ta27O72", "method": "Quenched from the melt with the learned potential PET-MAD, which also gave the vibrations, and relaxed with its cell in r²SCAN (our DFT code). The gap with vibrations is from one snapshot, so its difference from the gap at rest is noisy. A gap is at Γ. It passes over one filled level for every 20 anions, and up to as many empty ones that are spread over fewer than ten atoms. The optical permittivity is from r²SCAN in VASP.", "check_against_measurements": {"summary": "This method failed its check, against internal photoemission from one group on 12 channels and photoemission from seven groups on silicon. Between channels, a change in the insulator's conduction edge over the channel's valence edge was 0.68 eV off (root mean square), where 0.5 was allowed and predicting no change gives 0.70. A change of insulator was 0.69 eV off for electrons, against 0.64, and 0.87 for holes, against 0.92. Without silica, both were about twice as far off as predicting no change. Against internal photoemission, the conduction edges of insulators other than silica lay 0.5 eV too low on silicon, on average, and 0.5 eV too high on germanium. Barriers for holes were 0.7 eV too high on average, and Al₂O₃'s and HfO₂'s on silicon 0.9 to 2.3 eV too high. Nine of the alloy channels weren't compared, SiGe among them. The channel's gap, which the barrier for electrons subtracts, is unchecked, as are the density, the permittivity and the bonds.", "properties": {}}, "caveats": ["By our own rule, a cell is partly crystallised if its cations' strongest Bragg peak is over half a perfect crystal's. Glassy ones have 0.15 to 0.4 of it, and some lie between.", "The hybrid's gaps of these glasses can miss those of real films by about 2 eV either way. Silica's is 9.9 eV against a measured 8.9 (Afanas'ev and Stesmans, 2000)."], "quench_ps": 14.1, "partly_crystallised": false, "density_g_cm3": 6.893, "optical_permittivity_zz": 3.906, "gap_ev": {"r2scan": 4.113, "hse06": 5.177, "dielectric_dependent_pbe0": 6.0, "dielectric_dependent_pbe0_with_vibrations": 5.759}, "cations": {"La": {"anions_around": 6.667, "median_bond_angstrom": 2.495}, "Ta": {"anions_around": 5.519, "median_bond_angstrom": 1.952}}, "largest_force_left_ev_angstrom": 0.053, "structure_from_learned_potential": {"lattice_angstrom": [[11.57, 0.0, 0.0], [0.0, 11.57, 0.0], [0.0, 0.0, 11.57]], "sites_fractional": [["O", 0.1053, 0.2882, 0.8158], ["Ta", 0.492, 0.5413, 0.0345], ["Ta", 0.4125, 0.533, 0.5038], ["Ta", 0.8026, 0.6299, 0.0775], ["O", 0.0856, 0.9173, 0.2608], ["O", 0.8523, 0.615, 0.9106], ["O", 0.2417, 0.9609, 0.9858], ["Ta", 0.1667, 0.2556, 0.4696], ["Ta", 0.3069, 0.0968, 0.7099], ["O", 0.6026, 0.6679, 0.7928], ["O", 0.7514, 0.2283, 0.0592], ["O", 0.6651, 0.9119, 0.8159], ["Ta", 0.7051, 0.3434, 0.4611], ["Ta", 0.2563, 0.7904, 0.6183], ["O", 0.3649, 0.4881, 0.1228], ["O", 0.5268, 0.1545, 0.9907], ["O", 0.8132, 0.6477, 0.2431], ["O", 0.8626, 0.4814, 0.0936], ["Ta", 0.3293, 0.8141, 0.9863], ["O", 0.1913, 0.3915, 0.3885], ["Ta", 0.176, 0.9855, 0.1319], ["La", 0.8801, 0.8647, 0.2681], ["O", 0.526, 0.5051, 0.6252], ["O", 0.1034, 0.165, 0.3498], ["O", 0.4113, 0.7583, 0.6501], ["O", 0.3919, 0.5386, 0.3462], ["O", 0.4678, 0.1111, 0.6836], ["O", 0.4762, 0.52, 0.8759], ["O", 0.7227, 0.0651, 0.6501], ["Ta", 0.6196, 0.1857, 0.6759], ["O", 0.944, 0.2641, 0.2154], ["O", 0.6398, 0.6116, 0.0678], ["Ta", 0.4458, 0.9545, 0.2568], ["O", 0.4195, 0.6879, 0.0436], ["O", 0.9005, 0.8802, 0.7851], ["O", 0.7193, 0.4219, 0.8817], ["O", 0.3927, 0.3751, 0.5071], ["Ta", 0.0012, 0.3943, 0.128], ["O", 0.2684, 0.5969, 0.5567], ["O", 0.2018, 0.6187, 0.2651], ["O", 0.582, 0.878, 0.3335], ["O", 0.1629, 0.3753, 0.1612], ["Ta", 0.5931, 0.4813, 0.7653], ["O", 0.3724, 0.3171, 0.2685], ["O", 0.1799, 0.1758, 0.6349], ["O", 0.0063, 0.5841, 0.5128], ["Ta", 0.1752, 0.7761, 0.3028], ["O", 0.9133, 0.0034, 0.4183], ["O", 0.1983, 0.8017, 0.4691], ["La", 0.0138, 0.741, 0.874], ["O", 0.7936, 0.4787, 0.4366], ["O", 0.3138, 0.1767, 0.4588], ["Ta", 0.8495, 0.4889, 0.7986], ["O", 0.6129, 0.8446, 0.5978], ["O", 0.2992, 0.0635, 0.198], ["O", 0.7051, 0.1693, 0.8284], ["O", 0.059, 0.0825, 0.0818], ["O", 0.115, 0.384, 0.5969], ["O", 0.2135, 0.7368, 0.9136], ["Ta", 0.8044, 0.0059, 0.7978], ["O", 0.9838, 0.4869, 0.2809], ["O", 0.1328, 0.7191, 0.6899], ["O", 0.9944, 0.2231, 0.5187], ["O", 0.2192, 0.8124, 0.1386], ["O", 0.2564, 0.9412, 0.6825], ["Ta", 0.8996, 0.1506, 0.0709], ["Ta", 0.9089, 0.5886, 0.3748], ["Ta", 0.5511, 0.8089, 0.7547], ["O", 0.0139, 0.7243, 0.3326], ["O", 0.7863, 0.7414, 0.4346], ["O", 0.5506, 0.3171, 0.7891], ["Ta", 0.4531, 0.2449, 0.3935], ["O", 0.9996, 0.5548, 0.7517], ["O", 0.7004, 0.3288, 0.6254], ["Ta", 0.1157, 0.5432, 0.6287], ["O", 0.5767, 0.2045, 0.5077], ["Ta", 0.6336, 0.2628, 0.9537], ["O", 0.869, 0.0659, 0.2144], ["O", 0.2211, 0.5112, 0.7646], ["Ta", 0.6318, 0.7774, 0.4547], ["O", 0.9714, 0.285, 0.0046], ["O", 0.5779, 0.3691, 0.3671], ["Ta", 0.0121, 0.2359, 0.689], ["O", 0.8902, 0.7686, 0.0683], ["O", 0.9021, 0.3462, 0.7318], ["O", 0.5408, 0.6494, 0.4595], ["O", 0.9382, 0.1065, 0.7371], ["O", 0.4323, 0.8512, 0.8608], ["O", 0.2988, 0.3606, 0.9481], ["Ta", 0.1707, 0.4186, 0.8839], ["O", 0.8529, 0.0434, 0.9552], ["O", 0.7473, 0.5414, 0.6942], ["O", 0.334, 0.862, 0.3216], ["Ta", 0.9345, 0.1453, 0.3589], ["Ta", 0.2698, 0.4664, 0.2549], ["La", 0.3695, 0.2321, 0.0747], ["O", 0.2963, 0.1346, 0.8545], ["O", 0.5456, 0.3767, 0.0437], ["O", 0.4509, 0.9098, 0.1086], ["O", 0.4919, 0.1132, 0.2994], ["O", 0.7947, 0.2279, 0.3986], ["O", 0.0704, 0.492, 0.9903]]}, "structure_after_r2scan": {"lattice_angstrom": [[11.543, -0.007, -0.095], [-0.007, 11.412, -0.252], [-0.095, -0.252, 11.81]], "sites_fractional": [["O", 0.1109, 0.2791, 0.8136], ["Ta", 0.4914, 0.5437, 0.0337], ["Ta", 0.4116, 0.5387, 0.5124], ["Ta", 0.8006, 0.6329, 0.082], ["O", 0.0884, 0.9116, 0.2713], ["O", 0.8527, 0.6187, 0.9188], ["O", 0.2693, 0.9893, 0.0151], ["Ta", 0.1666, 0.2591, 0.4656], ["Ta", 0.3092, 0.0982, 0.6977], ["O", 0.5995, 0.6731, 0.8033], ["O", 0.7513, 0.2209, 0.0553], ["O", 0.6625, 0.9211, 0.8128], ["Ta", 0.7021, 0.3493, 0.4634], ["Ta", 0.257, 0.7817, 0.6136], ["O", 0.3839, 0.4992, 0.1407], ["O", 0.5298, 0.1504, 0.9729], ["O", 0.8132, 0.6459, 0.2445], ["O", 0.8618, 0.4813, 0.0903], ["Ta", 0.3309, 0.8284, 0.9849], ["O", 0.1914, 0.39, 0.3839], ["Ta", 0.1783, 0.9845, 0.1533], ["La", 0.8797, 0.8609, 0.2759], ["O", 0.5228, 0.5059, 0.6338], ["O", 0.0991, 0.1625, 0.3462], ["O", 0.4141, 0.7511, 0.6492], ["O", 0.368, 0.5553, 0.3626], ["O", 0.4689, 0.1114, 0.672], ["O", 0.4741, 0.5165, 0.8757], ["O", 0.7204, 0.0637, 0.6428], ["Ta", 0.6206, 0.1905, 0.6692], ["O", 0.9401, 0.2617, 0.2112], ["O", 0.6355, 0.6216, 0.0691], ["Ta", 0.4484, 0.9484, 0.2671], ["O", 0.4054, 0.6876, 0.0252], ["O", 0.8936, 0.8783, 0.767], ["O", 0.7218, 0.4196, 0.8789], ["O", 0.3931, 0.3801, 0.5028], ["Ta", 0.9977, 0.3927, 0.1289], ["O", 0.266, 0.5919, 0.5752], ["O", 0.1939, 0.6117, 0.2429], ["O", 0.5802, 0.8683, 0.3469], ["O", 0.1607, 0.3783, 0.1596], ["Ta", 0.5921, 0.4821, 0.7699], ["O", 0.3735, 0.3111, 0.2602], ["O", 0.1804, 0.1743, 0.6256], ["O", 0.0085, 0.5783, 0.5149], ["Ta", 0.1776, 0.766, 0.2996], ["O", 0.9076, 0.0102, 0.4165], ["O", 0.2066, 0.7817, 0.4643], ["La", 0.0034, 0.7572, 0.8719], ["O", 0.7914, 0.4843, 0.4411], ["O", 0.3147, 0.1803, 0.4539], ["Ta", 0.85, 0.4927, 0.8029], ["O", 0.6162, 0.8353, 0.6038], ["O", 0.3029, 0.0613, 0.2247], ["O", 0.7108, 0.1752, 0.8199], ["O", 0.0577, 0.0665, 0.0867], ["O", 0.1217, 0.385, 0.5979], ["O", 0.2034, 0.7764, 0.9061], ["Ta", 0.803, 0.0102, 0.7854], ["O", 0.9766, 0.4822, 0.2824], ["O", 0.1303, 0.7262, 0.689], ["O", 0.9936, 0.229, 0.5138], ["O", 0.2153, 0.8158, 0.1331], ["O", 0.2634, 0.9411, 0.6669], ["Ta", 0.9005, 0.141, 0.0698], ["Ta", 0.9091, 0.5895, 0.3798], ["Ta", 0.5488, 0.8111, 0.7568], ["O", 0.0163, 0.7193, 0.339], ["O", 0.7926, 0.7372, 0.4393], ["O", 0.5504, 0.3154, 0.783], ["Ta", 0.4533, 0.2469, 0.3882], ["O", 0.9896, 0.5716, 0.7502], ["O", 0.7061, 0.3316, 0.6245], ["Ta", 0.1104, 0.5467, 0.6382], ["O", 0.574, 0.2128, 0.5067], ["Ta", 0.6387, 0.263, 0.95], ["O", 0.8671, 0.0606, 0.2112], ["O", 0.2073, 0.5125, 0.7803], ["Ta", 0.6362, 0.7686, 0.4614], ["O", 0.9761, 0.2717, 0.0081], ["O", 0.5743, 0.3727, 0.368], ["Ta", 0.0157, 0.2358, 0.6815], ["O", 0.883, 0.7758, 0.0793], ["O", 0.912, 0.3522, 0.7312], ["O", 0.5501, 0.6349, 0.4622], ["O", 0.9383, 0.1075, 0.7248], ["O", 0.4304, 0.8609, 0.8611], ["O", 0.3012, 0.3593, 0.963], ["Ta", 0.1718, 0.4109, 0.8914], ["O", 0.858, 0.0415, 0.9417], ["O", 0.7445, 0.5463, 0.7044], ["O", 0.3339, 0.8502, 0.3187], ["Ta", 0.9299, 0.1491, 0.3535], ["Ta", 0.2767, 0.4596, 0.2531], ["La", 0.3606, 0.1919, 0.0482], ["O", 0.2991, 0.1306, 0.8433], ["O", 0.5549, 0.3825, 0.0348], ["O", 0.46, 0.9076, 0.1198], ["O", 0.5033, 0.1067, 0.3084], ["O", 0.7919, 0.2348, 0.3952], ["O", 0.0628, 0.4815, 0.9886]]}, "run_times": ["r²SCAN and HSE06 on the channel's crystal in our DFT code (8 atoms): 64 s on 16 vCPUs (AMD EPYC).", "melt, quench and vibrations of the glass with PET-MAD, 6 runs (102 atoms): 1,970 to 2,643 s each on 4 vCPUs (AMD EPYC).", "r²SCAN relaxation of the glass in our DFT code, 6 runs (102 atoms): 142 to 890 s each on 16 vCPUs (AMD EPYC, Intel Xeon).", "levels of the glass in our DFT code, once with HSE06 and twice with dielectric-dependent PBE0, 6 runs (102 atoms): 246 to 553 s each on 16 vCPUs (AMD EPYC).", "melt and quench of the insulator on the channel with PET-MAD, 10 runs (243 atoms): 782 to 2,846 s each on 16 vCPUs (AMD EPYC, Intel Xeon).", "r²SCAN relaxation of the stack in our DFT code, 10 runs (243 atoms): 350 to 1,229 s each on 16 vCPUs (AMD EPYC, Intel Xeon)."]}